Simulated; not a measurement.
{"formula": "Sr3CaMn2O5S2", "space_group": "I-4m2", "property": "magnetic ground state among collinear orders", "method": {"name": "r²SCAN", "program": "dft", "known_error": "On insulators without a U in our tests, it told rightly whether a magnet has a net moment or is an antiferromagnet in 124 of 135, missed measured ordered moments by 0.4 μB on average, and gave an order to 9 of 22 that really have none. Its competing phases and elements may have used any of our builds. Put on one zero, their energies agreed within 0.13 meV per atom in nine of ten, but about one magnetic run in fifty ended in another state."}, "notes": ["The moments are spins alone, and a site's is that within a sphere whose radius is about 0.4 of its atom's shortest bond."], "caution": "Some of these results are doubtful; see the notes after them.", "values": {"magnetic_order": "antiferromagnetic", "kind_of_order_is_decided_in_this_method": true, "net_moment_μB_per_formula_unit": 0.0, "site_moments_μB": {"Mn": [3.05, -3.05]}, "list_of_orders": [{"order": "parallel spins", "energy_meV_per_magnetic_atom": 0}, {"order": "spins opposed in none of the Mn–Mn pairs at 3.84 Å, none at 3.91 Å and all at 10.78 Å", "energy_meV_per_magnetic_atom": 0.0}, {"order": "spins opposed in none of the Mn–Mn pairs at 3.84 Å, 1/4 at 3.91 Å and 1/4 at 10.78 Å", "energy_meV_per_magnetic_atom": 23}, {"order": "spins opposed in all of the Mn–Mn pairs at 3.84 Å, none at 3.91 Å and none at 10.78 Å", "energy_meV_per_magnetic_atom": 24}, {"order": "the ground state's order (spins opposed in all of the Mn–Mn pairs at 3.84 Å, all at 3.91 Å and half at 10.78 Å)", "energy_meV_per_magnetic_atom": 37}]}, "structure": {"cell": {"a": 3.836, "c": 29.245}, "sites": [["Sr", "2a", 0, 0, 0], ["Sr", "4e", 0, 0, 0.1315], ["Ca", "2c", 0, 0.5, 0.25], ["Mn", "4e", 0, 0, 0.4326], ["O", "2b", 0, 0, 0.5], ["O", "4f", 0, 0.5, 0.0751], ["O", "4f", 0, 0.5, 0.575], ["S", "4e", 0, 0, 0.3148]], "relaxed_in": "r²SCAN", "starting_structure": "a calculated one from the Alexandria database"}, "ground_state": {"method": "r²SCAN", "program": "dft", "energy_above_hull_meV_per_atom": 92}, "notes_on_the_results": {"notes": ["By their coarse meshes of k-points, the list's energies can be several meV off.", "Spins are opposed in all of the Mn–Mn pairs at 3.84 Å and in all at 3.94 Å. The pairs that O bridges at over 140° are Mn–O–Mn at 3.84 Å (167°) and 3.94 Å (180°), all opposed.", "This is the lowest state found from 11 collinear starts. The list's distances and energies, per Mn, are from rougher runs with fewer k-points, on the structure relaxed from parallel spins. With the two compared states relaxed and with the full k-points, this state lies 32 meV per Mn below parallel spins. The list leaves out further states, from +24 up. In the list, the states at 0, 0.0, +23 and +24 are metals.", "This order ends lower than in the list, after a relaxation that strains the crystal by up to 2.5%.", "Without a U, the gap in r²SCAN of a compound with moments on an open d shell can be several times too narrow."]}}